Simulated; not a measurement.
{"formula": "K4CoO4", "space_group": "P4_2/nmc", "property": "electric field gradients and quadrupole couplings", "method": {"name": "r²SCAN+U (U = 2.3 eV on Co)", "program": "dft", "known_error": "In our tests on 74 crystals, none a known magnet or with a U, 83 quadrupole couplings lay typically 10% from the measured ones, but small ones can be far off, and in four salts with nearly degenerate d orbitals Fe's Mössbauer splittings were mostly 1.6 to 3 times too large."}, "notes": ["The gradients are for atoms at rest. Vzz is the tensor's principal value of largest size. A coupling is the size of eQVzz/h, for the isotope's tabulated quadrupole moment Q (Stone, IAEA, INDC(NDS)-0833, 2021).", "The gradients are those of the magnetic state, whose order, uneven filling of the orbitals or slight distortion can give a site a gradient or an asymmetry that the structure's symmetry forbids. Where it makes a site's atoms differ, the largest is given. An NQR line leaves out the hyperfine field of that order, which would split it.", "The remaining notes are on the crystal's structure and ground state.", "In our tests on oxides, the gap in r²SCAN with a U missed measured ones by 0.5 eV on average, and was about as often too wide as too narrow.", "r²SCAN+U can choose the wrong magnetic order, or give one to a crystal that really has none."], "caution": "Some of these results are doubtful; see the notes after them.", "values": {"sites": {"K": {"Vzz_1e21_V_per_m2": 1.96, "asymmetry": 0.84, "isotope": "39K", "quadrupole_coupling_size_MHz": 2.86, "highest_NQR_line_MHz": 1.59}, "Co": {"Vzz_1e21_V_per_m2": -0.096, "asymmetry": 0.0, "Vzz_axis": "along c", "isotope": "59Co", "quadrupole_coupling_size_MHz": 0.971, "highest_NQR_line_MHz": 0.208}, "O": {"Vzz_1e21_V_per_m2": 4.05, "asymmetry": 0.22, "isotope": "17O", "quadrupole_coupling_size_MHz": 2.51, "highest_NQR_line_MHz": 0.745}}}, "structure": {"origin_choice": 2, "cell": {"a": 7.332, "c": 5.906}, "sites": [["K", "8g", 0.25, 0.0316, 0.6211], ["Co", "2a", 0.75, 0.25, 0.75], ["O", "8g", 0.25, 0.5491, 0.0715]], "relaxed_in": "r²SCAN+U (U = 2.3 eV on Co)", "starting_structure": "a calculated one from the Alexandria database"}, "ground_state": {"method": "r²SCAN+U", "program": "dft", "energy_above_hull_meV_per_atom": 20, "magnetic_order": "antiferromagnetic"}, "notes_on_the_results": {"notes": ["By Löwdin's projections, Co's d orbitals hold 6.92 electrons, and dxy + dx²−y² − (dxz + dyz)/2 − dz² is 0.00, with z along the axis of Vzz. These counts move charge from anions to cations, so they compare only between sites with like neighbours, and to about 0.03 electron. A positive imbalance makes Vzz more positive, but uneven p orbitals, which aren't counted, often outweigh it.", "Where the asymmetry is near 1, Vzz's sign and axis say little.", "The remaining notes are on the crystal's structure and ground state.", "The crystal lies 20 meV per atom above another structure of this formula, one built by analogy with a form of K₄CrO₄, in space group P-1."]}, "run_times": {"this_property": ["r²SCAN+U single point with electric field gradients (18 atoms, 175 k-points, spin-polarised): 31 s on 16 vCPUs (Intel Xeon).", "r²SCAN+U single point (18 atoms, 175 k-points, spin-polarised): 51 s on 16 vCPUs (Intel Xeon).", "Together these used 22 vCPU-minutes."]}}